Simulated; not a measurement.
{"formula": "PdS2", "space_group": "Pbca", "property": "band gap", "method": {"name": "HSE06, without phonons or spin–orbit coupling, but for the values that name the coupling", "program": "dft", "known_error": "In our tests on nine compounds of Pd, Pt or Ir without moments, none an oxide, fluoride or chloride, HSE06 missed the measured gap by 0.3 eV on average, either way."}, "notes": ["HSE06's band edges were sought on its k-mesh, at points where the ground state's bands lie at or near their edges, and where its own levels pointed to a narrower gap. So a place that symmetry doesn't fix is usually taken from those bands, and is only rough.", "Coordinates of k are in the reciprocal axes of the conventional cell."], "caution": "The crystal's structure or ground state is in some doubt; see the notes after the results.", "structure": {"cell": {"a": 5.479, "b": 5.562, "c": 7.512}, "sites": [["Pd", "4a", 0, 0, 0], ["S", "8c", 0.1049, 0.1104, 0.4175]], "relaxed_in": "r²SCAN+rVV10", "starting_structure": "a measured one from the Crystallography Open Database"}, "values": {"band_gap_eV": 0.86, "gap_type": "indirect", "valence_top_at": "Γ", "conduction_bottom_at": "near k = (0.4, 0.46, 0)", "least_direct_gap_eV": 1.73, "least_direct_gap_at": "near k = (0.25, 0, 0)", "band_gap_with_spin_orbit_eV": 0.86}, "measured": ["Measured: band gap 0.7 eV."], "ground_state": {"method": "r²SCAN+rVV10", "program": "dft", "energy_above_hull_meV_per_atom": 0, "band_gap_eV": 0.07, "magnetic_order": "none"}, "notes_on_the_results": {"notes": ["Spin–orbit coupling doesn't change the gap in r²SCAN on this structure, and so is taken not to change HSE06's.", "The remaining notes are on the crystal's structure and ground state.", "Learned potentials relaxed some other structures of this formula and put them higher, and DFT didn't calculate them, so one may still be lower."]}, "run_times": {"this_property": ["HSE06 single point with band energies (12 atoms, 64 k-points, bands at 4 k-points): 53 s on 16 vCPUs (AMD EPYC).", "HSE06 single point (12 atoms, 64 k-points): 48 s on 16 vCPUs (AMD EPYC).", "r²SCAN single point, 2 runs (12 atoms): 4 s (36 k-points) and 12 s (200 k-points) on 4 vCPUs (AMD EPYC).", "r²SCAN single point with band energies (12 atoms, 96 k-points, bands at 117 k-points): 8 s on 16 vCPUs (AMD EPYC).", "r²SCAN single point with band energies, 2 runs (12 atoms, 96 k-points, bands at 16 k-points): 8 to 14 s each on 4 vCPUs (AMD EPYC).", "r²SCAN+SOC single point with band energies (12 atoms, 72 k-points, with a search for the band edges): 2.2 min on 16 vCPUs (AMD EPYC).", "Together these used 66 vCPU-minutes.", "Of these, the runs added for a study of the band edges with spin–orbit coupling used 39 vCPU-minutes."]}}